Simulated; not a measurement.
{"formula": "ZnS", "space_group": "P6_3mc", "property": "the gap in a hybrid whose share of exact exchange follows the crystal's screening", "method": {"name": "a dielectric-dependent hybrid, starting from the crystal as relaxed in r²SCAN", "program": "dft", "run_in": "DD-r²SCANH with spin–orbit coupling", "in_general": "DD-r²SCANH is r²SCAN with a share 1/ε∞ of exact exchange at every range. Elements beyond Ni bring spin–orbit coupling, except beside some lanthanides. Zero-point motion, narrowing wide gaps by up to 1 eV, is omitted. Allowing for both, over 39 solids (Riemelmoser et al., 2026, Nat. Commun. 17, 8323) its mean error was 0.1 eV for gaps under 4.5 eV and 0.4 above. HSE06 rivals it only below 2 eV. The DFT code gives the permittivity and the levels, and our own scripts find the band edges among them.", "caveats": ["This hybrid has no fitted number, but its authors chose r²SCAN as its base by agreement with measured band gaps, and this crystal may have been among those compared."]}, "notes": ["The DFT code calculated the crystal as relaxed in r²SCAN, with no atom moved, in the dielectric-dependent hybrid DD-r²SCANH, which here is r²SCAN with 18.6% exact exchange at every range."], "structure": {"cell": {"a": 3.806, "c": 6.245}, "sites": [["Zn", "2b", "1/3", "2/3", 0], ["S", "2b", "1/3", "2/3", 0.3743]], "relaxed_in": "r²SCAN", "starting_structure": "a measured one from the Crystallography Open Database"}, "values": {"band_gap_by_DD-r²SCANH_in_eV": 4.0, "excess_of_the_least_direct_gap_over_the_band_gap_by_DD-r²SCANH_in_eV": 0, "electronic_permittivity_by_r²SCAN": 5.38}, "notes_on_the_results": {"notes": ["That share is the inverse of the electronic permittivity, which by perturbation theory in r²SCAN is 5.38, the mean of the principal values 5.34, 5.34 and 5.45.", "Band gap in DD-r²SCANH, with spin–orbit coupling: 4.00 eV, direct, at Γ. Without the coupling the band gap is 4.02 eV."]}, "run_times": {"this_calculation": ["r²SCAN DFPT permittivity and Born charges with their ground state (4 atoms, 245 k-points, 384-point k-mesh for the field's response in a reduced basis): 69 s on 4 vCPUs (Intel Xeon).", "r²SCAN-based global hybrid single point (4 atoms, 144 k-points): 7 s on 16 vCPUs (Intel Xeon).", "r²SCAN+SOC single point with band energies (4 atoms, 100 k-points, with a search for the band edges over many further k-points): 37 s on 4 vCPUs (Intel Xeon).", "r²SCAN-based global hybrid+SOC single point (4 atoms, 144 k-points): 39 s on 16 vCPUs (Intel Xeon).", "Together these used 19 vCPU-minutes."]}}